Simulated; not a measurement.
{"formula": "Ti2Si2O7", "space_group": "C2/m", "property": "phonon spectrum", "method": {"name": "harmonic phonons by finite displacements in r²SCAN+U", "program": "Our DFT code for the forces and phonopy 4.13 for the interpolation, with our own scripts for the force constants and sums", "known_error": "In our tests of r²SCAN, 11 of 136 crystals with a measured structure had an imaginary mode, and in 7 crystals whose lowest mode was at 20i to 73i cm⁻¹, VASP's lay within 9 cm⁻¹ of it."}, "notes": ["The force constants are from frozen waves at 9 distinct wavevectors, on a superlattice that is at least 10 Å across.", "Its magnetic state has less symmetry than its space group, as has any distortion that comes with it, which can split modes, and where it makes two kinds of one named point, the softer is listed.", "The LO–TO splitting is from Born charges and ε∞ found by perturbation theory in our DFT code with PBEsol+U, on the crystal as relaxed in PBEsol+U, with a U of 4 eV on Ti, so the longitudinal modes and the highest frequency are less sure than the rest.", "The optical frequencies at Γ are without the shift of the longitudinal modes.", "The zone's boundary is listed only where a wave doubles the cell.", "The dispersion's lines are in the reciprocal axes of the conventional cell, and run from Γ up to the wave that doubles the primitive cell. A point with * is interpolated, which is least sure for the lowest branches, and can make a real mode imaginary. At ζ = 0 the longitudinal modes have their shift for that direction.", "A negative frequency is an imaginary one.", "Wavevectors q are in the reciprocal axes of the conventional cell. After ≡ comes the shortest equivalent one.", "The remaining notes are on the crystal's structure and ground state.", "r²SCAN+U can choose the wrong magnetic order, or give one to a crystal that really has none.", "A U can give moments to a compound with one d electron that really has none, as it does the metal SrVO₃, and VO₂, whose ions really pair."], "caution": "Some of these results are doubtful; see the notes after them.", "structure": {"cell": {"a": 6.401, "b": 8.435, "c": 4.606, "beta": 101.97}, "sites": [["Ti", "4g", 0, 0.3106, 0], ["Si", "4i", 0.2282, 0, 0.4067], ["O", "2c", 0, 0, 0.5], ["O", "4i", 0.3957, 0, 0.7249], ["O", "8j", 0.2397, 0.1589, 0.2075]], "relaxed_in": "r²SCAN+U (U = 1.4 eV on Ti)", "starting_structure": "a calculated one from the Open Quantum Materials Database"}, "values": {"has_imaginary_modes": true, "most_imaginary_frequency_cm-1": -149, "most_imaginary_at": "q = (0, 0, 1/2)", "highest_frequency_cm-1": 1237, "optical_frequencies_at_gamma_cm-1": [-49, 147, 168, 204, 249, 253, 263, 289, 297, 304, 360, 372, 395, 400, 431, 433, 491, 497, 501, 519, 546, 594, 683, 828, 853, 896, 921, 937, 944, 1173], "highest_longitudinal_frequency_at_gamma_cm-1": 1237, "frequencies_at_zone_boundary_cm-1": {"q = (0, 0, 1/2)": [-149, 116, 145, 152, 165, 165, 210, 254, 271, 290, 296, 321, 325, 347, 360, 382, 398, 454, 460, 472, 478, 502, 523, 552, 583, 690, 856, 884, 892, 914, 924, 1053, 1187], "q = (1, 0, 0) ≡ (0, 1, 0)": [-79, 149, 162, 162, 170, 194, 198, 220, 241, 254, 281, 344, 349, 356, 364, 392, 415, 454, 473, 476, 477, 492, 501, 502, 614, 708, 836, 868, 916, 917, 953, 1009, 1181], "q = (1, 0, 1/2) ≡ (0, 1, 1/2)": [84, 101, 129, 142, 182, 206, 216, 218, 224, 233, 235, 320, 333, 337, 342, 381, 386, 441, 444, 493, 509, 536, 552, 558, 565, 701, 831, 843, 912, 946, 948, 978, 1177], "q = (1/2, 1/2, 0)": [88, 110, 127, 130, 165, 190, 194, 212, 247, 251, 282, 307, 314, 361, 368, 405, 420, 443, 451, 458, 491, 492, 548, 602, 606, 671, 840, 872, 933, 933, 952, 952, 1208], "q = (1/2, 1/2, 1/2)": [93, 109, 122, 145, 171, 194, 213, 216, 248, 281, 283, 298, 305, 318, 371, 373, 425, 429, 450, 485, 492, 541, 550, 571, 584, 665, 826, 863, 892, 942, 948, 1000, 1190]}, "dispersion_cm-1": {"(ζ, 0, 0)": {"ζ = 0": [-49, 0, 0, 0, 147, 176, 204, 249, 253, 277, 289, 297, 307, 372, 392, 395, 400, 431, 433, 497, 499, 501, 546, 594, 660, 683, 830, 853, 921, 937, 943, 944, 1223], "ζ = 1/2*": [50, 96, 131, 153, 172, 197, 198, 221, 238, 251, 270, 272, 324, 360, 389, 399, 431, 435, 458, 479, 487, 497, 528, 587, 615, 690, 847, 849, 921, 937, 948, 963, 1211], "ζ = 1": [-79, 149, 162, 162, 170, 194, 198, 220, 241, 254, 281, 344, 349, 356, 364, 392, 415, 454, 473, 476, 477, 492, 501, 502, 614, 708, 836, 868, 916, 917, 953, 1009, 1181]}, "(0, ζ, 0)": {"ζ = 0": [-49, 0, 0, 0, 158, 168, 204, 249, 255, 263, 289, 297, 304, 360, 372, 400, 431, 433, 447, 491, 497, 519, 533, 546, 618, 683, 828, 896, 921, 937, 943, 1001, 1173], "ζ = 1/2*": [-107, 86, 135, 145, 168, 175, 204, 218, 250, 278, 291, 305, 320, 347, 386, 408, 418, 419, 463, 484, 485, 511, 523, 524, 614, 695, 835, 882, 917, 928, 947, 1006, 1177], "ζ = 1": [-79, 149, 162, 162, 170, 194, 198, 220, 241, 254, 281, 344, 349, 356, 364, 392, 415, 454, 473, 476, 477, 492, 501, 502, 614, 708, 836, 868, 916, 917, 953, 1009, 1181]}, "(0, 0, ζ)": {"ζ = 0": [-49, 0, 0, 0, 147, 170, 204, 249, 253, 272, 289, 297, 359, 372, 395, 400, 420, 431, 433, 492, 497, 501, 519, 546, 594, 683, 842, 853, 921, 937, 943, 1037, 1185], "ζ = 1/4": [-124, 86, 98, 140, 143, 169, 208, 230, 267, 271, 299, 308, 344, 355, 387, 409, 417, 420, 440, 488, 493, 515, 522, 527, 594, 687, 855, 856, 918, 922, 933, 1050, 1187], "ζ = 1/2": [-149, 116, 145, 152, 165, 165, 210, 254, 271, 290, 296, 321, 325, 347, 360, 382, 398, 454, 460, 472, 478, 502, 523, 552, 583, 690, 856, 884, 892, 914, 924, 1053, 1187]}}, "density_of_states": {"bin_width_cm-1": 100, "percent_of_modes": [3, 14, 16, 14, 16, 10, 4, 0, 7, 10, 1, 2, 1], "percent_imaginary": 1.6}, "mean_frequency_cm-1": null, "zero_point_energy_meV_per_atom": null, "vibrational_entropy_J_per_K_mol_atoms": null, "isochoric_heat_capacity_J_per_K_mol_atoms": null}, "ground_state": {"method": "r²SCAN+U", "program": "our DFT code", "energy_above_hull_meV_per_atom": 3, "magnetic_order": "antiferromagnetic"}, "notes_on_the_results": {"notes": ["There are imaginary modes at 4 of the 9 wavevectors that were calculated. The lowest calculated mode is 149i cm⁻¹ at q = (0, 0, 1/2). It has 56% of its kinetic energy on Ti and 44% on O. Ti moves furthest. So the crystal would distort at 0 K, unless zero-point motion prevents it. Heat can make such a structure stable, which harmonic phonons can't show.", "The sums over the modes don't count as values, since they need every mode to be real. With every imaginary mode, which is 1.6% of all, taken as a real one of the same size, the sums over the zone give a mean frequency of 473 cm⁻¹, a zero-point energy of 87.9 meV per atom, and at 298 K an entropy of 15.4 and a heat capacity of 16.5 J/(K·mol of atoms). The lowest gap in the spectrum runs from 708 to 825 cm⁻¹.", "The forces are those of its calculated antiferromagnetic order at 0 K."]}, "run_times": {"this_property": ["Our DFT code, r²SCAN+U single point, 222 runs (spin-polarised): from 14 s (11 atoms, 256 k-points) to 3.5 min (44 atoms, 64 k-points) on 16 vCPUs, summing to 4.0 h.", "Our DFT code, PBEsol+U single point, 5 runs (11 atoms, spin-polarised): from 7 s (80 k-points) to 70 s (324 k-points) on 4 vCPUs, summing to 1.7 min.", "Our DFT code, PBEsol+U search for the lowest filling of the orbitals, 2 runs (11 atoms, 24 k-points, spin-polarised, light settings): 6 to 66 s each on 4 vCPUs.", "Our DFT code, PBEsol+U relaxation (11 atoms, 80 k-points, spin-polarised, 6 steps): 19 s on 4 vCPUs (Intel Xeon 6975P-C).", "Our DFT code, PBEsol+U single point with band energies, 3 runs (11 atoms, 324 k-points, spin-polarised): from 17 s (bands at 10 k-points) to 43 s (bands at 147 k-points) on 4 vCPUs, summing to 83 s.", "Our DFT code, PBEsol+U DFPT permittivity and Born charges with their ground state (11 atoms, 80 k-points, 128-point k-mesh for the field's response in a reduced basis, 224-point k-mesh for the sum of the electric susceptibility, spin-polarised): 67 s on 16 vCPUs (AMD EPYC).", "phonopy, phonon spectrum and thermal properties from given force constants (11 atoms): 6 s on 4 vCPUs (AMD EPYC).", "phonopy, phonon density of states from given force constants (11 atoms): 3 s on 4 vCPUs (AMD EPYC).", "phonopy, phonon dispersion from given force constants (11 atoms): 2 s on 4 vCPUs (AMD EPYC).", "Together these used 64 vCPU-hours."]}}